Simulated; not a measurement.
{"formula": "ZnGe0.5Si0.5As2", "space_group": "I-42d", "property": "random alloy", "of": {"alloy": "ZnGe1-xSixAs2", "x": 0.5}, "method": {"name": "r²SCAN on a special quasirandom cell of 112 atoms, at 0 K and without the entropy of mixing; the gap is HSE06's without spin–orbit coupling, self-consistent on one k-point, plus what a dense mesh adds in the end members, and with degenerate band edges averaged", "program": "The DFT code, and icet 4.0 for the arrangement", "known_error": "In our tests on 14 alloys of tetrahedral semiconductors, the gap (with spin–orbit coupling, where that was calculated) was on average 0.2 eV narrower than the measured one (mostly at low temperature); outside the nitrides the bowing was on average 0.1 eV off, and usually too small; and six alloys' interaction parameters lay on average 0.03 eV from those fitted to phase diagrams, usually above."}, "notes": ["A point with no name holds a band edge of an end member, and in the alloy may lie on a valley's slope.", "The gap with spin–orbit coupling is HSE06's, less the 0.07 eV that the coupling takes from the end members' gaps in r²SCAN, in proportion.", "The distances are means over each shared site's 4 nearest atoms.", "Coordinates of k are in the reciprocal axes of the conventional cell."], "structure": {"cell": {"a": 5.638, "c": 11.067}, "sites": [["Zn", "4a", 0, 0, 0], [{"Ge": 0.5, "Si": 0.5}, "4b", 0, 0, 0.5], ["As", "8d", 0.2569, 0.25, 0.125]], "relaxed_in": "r²SCAN", "starting_structure": "one between the relaxed ZnGeAs2 and ZnSiAs2, both begun in the structure of ZnGeAs2, which is a measured one from the Crystallography Open Database"}, "values": {"band_gap_eV": 1.5, "band_gap_with_spin_orbit_eV": 1.43, "gap_type": "direct", "valence_top_at": "Γ", "conduction_bottom_at": "Γ", "gaps_to_the_conduction_edge_at_other_points_eV": {"zone-boundary point k = (0.5, 0.5, 0)": 1.59, "near k = (0.07, 0, 1)": 1.79}, "bowing_at_this_x_eV": 0.24, "end_members_gaps_in_this_structure_eV": {"ZnGeAs2": 1.04, "ZnSiAs2": 1.77}, "mixing_energy_meV_per_atom": 1.0, "interaction_parameter_eV_per_shared_site": 0.015, "formation_energy_eV_per_atom": -0.253, "density_g_per_cm3": 5.01, "volume_Å3_per_atom": 21.99, "volume_above_vegards_law_percent": 0.0, "mean_nearest_neighbour_distances_Å": {"Ge–As": 2.44, "Si–As": 2.37}}, "ground_state": {"method": "r²SCAN", "program": "dft", "energy_above_hull_meV_per_atom": 1}, "notes_on_the_results": {"notes": ["Two conduction states at Γ cross in this series. One is zinc blende's s-like state, which is the lower of the two in ZnGeAs2. The cations' order folds the other to Γ from zinc blende's zone boundary, and it's the lower in ZnSiAs2, whose least gap needn't be at Γ. This cell's edge is the s-like one, by an unfolding of its semilocal levels onto zinc blende, with the shift that HSE06 gives them in the end members. The bowing is taken between the end members' HSE06 gaps to that same state, which are 1.04 eV in ZnGeAs2 and 2.07 in ZnSiAs2.", "The structure is the supercell's average, in ZnGeAs2's symmetry, and the atoms lie up to 0.08 Å from its sites. A learned potential took the relaxation's first steps, and DFT finished it.", "The formation energy is relative to hcp Zn, diamond Ge, diamond Si and black As (not its usual form)."]}, "run_times": {"this_property": ["r²SCAN single point, 3 runs (8 atoms): from 9 s (75 k-points, spin-polarised) to 9 s (200 k-points) on 4 vCPUs (AMD EPYC), summing to 27 s.", "r²SCAN relaxation (8 atoms, 5×5×5 k-mesh, 5 steps): 12 s on 4 vCPUs (AMD EPYC).", "r²SCAN single point with band energies, 2 runs (8 atoms, 147 k-points): 9 s (bands at 13 k-points) and 14 s (bands at 70 k-points) on 4 vCPUs (AMD EPYC).", "The learned potential PET-MAD, first guess at the structure, which DFT may not use (8 atoms): 11 s on 4 vCPUs (AMD EPYC).", "r²SCAN single point, 4 runs (8 atoms): from 11 s (245 k-points) to 23 s (112 k-points) on 4 vCPUs (AMD EPYC), summing to 69 s.", "r²SCAN relaxation (8 atoms, 75 k-points, 5 steps): 12 s on 4 vCPUs (AMD EPYC).", "r²SCAN relaxation (112 atoms, 2×2×2 k-mesh, 4 steps): 2.1 min on 16 vCPUs (AMD EPYC).", "r²SCAN single point with band energies, 4 runs (8 atoms): from 9 s (75 k-points, bands at 21 k-points) to 12 s (14 k-points, bands at 4 k-points) on 4 vCPUs (AMD EPYC), summing to 44 s.", "r²SCAN single point with band energies (112 atoms, 1 k-point, bands at 7 k-points): 84 s on 16 vCPUs (AMD EPYC).", "The learned potential PET-MAD, relaxations of the shaken end members, with the choice of their supercell (112 atoms): 93 s on 4 vCPUs (AMD EPYC).", "HSE06 single point with band energies, 4 runs (8 atoms, bands at 4 k-points): from 21 s (14 k-points) to 24 s (5×5×5 k-mesh) on 16 vCPUs (AMD EPYC), summing to 89 s.", "icet and the learned potential PET-MAD, search for a special quasirandom structure, and its relaxation to start DFT from (112 atoms): 56 s on 4 vCPUs (AMD EPYC).", "r²SCAN+SOC single point with band energies, 2 runs (8 atoms, 14 k-points, bands at 4 k-points): 26 to 27 s each on 4 vCPUs (AMD EPYC).", "HSE06 single point with unfolded bands (112 atoms, 1 k-point, bands at 3 k-points): 65 min on 32 vCPUs (AMD EPYC).", "HSE06 single point with unfolded bands, 2 runs (8 atoms, 14 k-points, bands at 2 k-points): 90 s to 2.0 min each on 16 vCPUs (Intel Xeon).", "r²SCAN single point with unfolded bands, 3 runs (bands at 2 k-points): from 5 s (8 atoms, 14 k-points) to 4.2 min (112 atoms, 1 k-point) on 16 vCPUs (Intel Xeon), summing to 4.4 min.", "Together these used 39 vCPU-hours.", "Its runs, timed or not, include those on its pure end members."]}}